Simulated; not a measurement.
{"formula": "RbSm(CO3)2", "space_group": "C2/c", "property": "electronic permittivity and Born charges", "method": {"name": "HSE06 perturbation theory, with the ions held, on the structure from r²SCAN", "program": "our DFT code", "known_error": "In our tests of HSE06 on 19 crystals without moments, the electronic permittivity was typically 2% from the measured one, and at worst 35% too low, but no tested crystal had 4f in the core."}, "notes": ["The indices and the reflectance, at normal incidence, hold well below the gap and above the vibrations, and the polarisability is by Clausius and Mossotti's relation. A single permittivity is a mean over directions, and the single index and the reflectance follow from the mean electronic permittivity. The principal indices are listed lowest first, and the birefringence is their spread.", "Tensors have x along a and y in the plane of a and b, and a Born tensor is that of the atom at its site's listed position, with a row for each direction of the field. An element's sites are numbered in the structure's order.", "The structure's stability wasn't tested in HSE06.", "The remaining notes are on the crystal's structure and ground state.", "Sm is calculated as trivalent, with its 4f electrons held in the core, so their moment and levels are left out. Its PAW file is pslibrary's, regenerated with an added f projector that was set by agreement with VASP.", "Sm's empty 4f level may really lie below the conduction band, and narrow the gap.", "The gap in r²SCAN is usually too narrow, unless a real 4f level lies inside it."], "structure": {"cell": {"a": 8.803, "b": 9.589, "c": 7.154, "beta": 111.08}, "sites": [["Rb", "4e", 0, 0.1159, 0.25], ["Sm", "4e", 0, 0.5982, 0.25], ["C", "8f", 0.2279, 0.3786, 0.2531], ["O", "8f", 0.0865, 0.3829, 0.107], ["O", "8f", 0.1738, 0.2212, 0.73], ["O", "8f", 0.2407, 0.0212, 0.6198]], "relaxed_in": "r²SCAN", "starting_structure": "a calculated one from the Materials Project"}, "values": {"electronic_permittivity": 2.62, "refractive_index": 1.62, "principal_refractive_indices": [1.551, 1.649, 1.655], "birefringence": 0.104, "reflectance_below_the_gap": 0.056, "electronic_polarisability_Å3_per_formula_unit": 11.8, "electronic_permittivity_tensor": [[2.61, 0, 0.16], [0, 2.72, 0], [0.16, 0, 2.53]], "born_charges_e": [{"site": "Rb", "mean": 1.24, "tensor": [[1.26, 0, 0.03], [0, 1.2, 0], [0.08, 0, 1.25]]}, {"site": "Sm", "mean": 4.09, "tensor": [[4.16, 0, 0.16], [0, 4.32, 0], [-0.17, 0, 3.8]]}, {"site": "C", "mean": 2.35, "tensor": [[2.16, -1.32, 0.91], [-1.28, 2.73, 0.55], [1.15, 0.49, 2.16]]}, {"site": "O1", "mean": -1.72, "tensor": [[-1.57, 0.34, -0.7], [0.34, -1.25, 0.04], [-0.64, -0.01, -2.33]]}, {"site": "O2", "mean": -1.77, "tensor": [[-2.0, 1.4, -0.17], [1.37, -2.41, 0.02], [-0.27, 0.14, -0.89]]}, {"site": "O3", "mean": -1.53, "tensor": [[-1.3, 0.47, -0.14], [0.43, -1.82, -0.52], [-0.2, -0.52, -1.47]]}]}, "ground_state": {"method": "r²SCAN", "program": "our DFT code", "energy_above_hull_meV_per_atom": 0, "magnetic_order_without_4f_moments": "none"}, "run_times": {"this_property": ["Our DFT code, HSE06 single point (20 atoms, 12 k-points): 55 s on 16 vCPUs (Intel Xeon).", "Our DFT code, HSE06 DFPT permittivity and Born charges with their ground state (20 atoms, 12 k-points): 4.3 min on 16 vCPUs (Intel Xeon).", "Together these used 84 vCPU-minutes."]}}